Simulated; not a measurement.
{"formula": "CuAlSe2", "space_group": "I-42d", "property": "Seebeck coefficient against doping and temperature", "of": {"carriers": "electrons"}, "method": {"name": "Boltzmann equation at a constant relaxation time, on r²SCAN's bands with spin–orbit coupling", "program": "The DFT code and BoltzTraP2 26.3.1", "known_error": "In our only tests with gaps over 1 eV in r²SCAN, on three oxides and TiCoSb, whose gaps reach 2.2 eV, it fell short of all 14 measured coefficients, typically by a third."}, "notes": ["BoltzTraP2 interpolated the bands from 119 k-points that symmetry leaves distinct, and misses further points near the edges by about 2 meV.", "Each mass is that of one parabolic band with as many electrons and the same conductivity or Seebeck coefficient.", "The values without an axis are for grains of all orientations side by side.", "While one sign of carrier conducts, the coefficient depends on how the relaxation time changes with energy, and not on its length. The second set of values has scattering in proportion to the density of states, which in doped crystals missed measurements by more, nearly always falling short, and sometimes had the wrong sign.", "Doping only moves the Fermi level in the static crystal's bands, which is crude at 10²¹ per cm³. Phonon drag and polarons are left out, and whether the crystal can be so doped or so heated isn't calculated.", "The remaining notes are on the crystal's structure and ground state.", "r²SCAN puts Cu's and Ag's filled d levels too high, so such a compound's gap is typically 0.6 to 1.1 eV too narrow, and can close."], "caution": "Some of these results are doubtful; see the notes after them.", "structure": {"cell": {"a": 5.595, "c": 11.046}, "sites": [["Cu", "4a", 0, 0, 0], ["Al", "4b", 0, 0, 0.5], ["Se", "8d", 0.2526, 0.25, 0.125]], "relaxed_in": "r²SCAN", "starting_structure": "a measured one from the Crystallography Open Database"}, "values": {"net_doping_per_cm3": [1e+18, 1e+19, 1e+20, 1e+21], "seebeck_coefficient_microvolt_per_K": {"300 K": [-257, -96, -26, null], "600 K": [-348, -165, -55, null], "900 K": [-406, -218, -92, null]}, "seebeck_coefficient_with_scattering_by_density_of_states_microvolt_per_K": {"300 K": [-207, -61, -7, null], "600 K": [-292, -116, -11, null], "900 K": [-344, -157, -19, null]}, "seebeck_coefficient_by_axis_microvolt_per_K": {"a": {"300 K": [-257, -96, -26, null], "600 K": [-348, -166, -55, null], "900 K": [-406, -218, -92, null]}, "c": {"300 K": [-257, -96, -26, null], "600 K": [-347, -165, -54, null], "900 K": [-405, -217, -91, null]}}, "conductivity_over_relaxation_time_1e18_per_ohm_m_s": {"300 K": [0.17, 1.6, 12, null], "600 K": [0.16, 1.5, 12, null], "900 K": [0.15, 1.4, 11, null]}, "conductivity_over_relaxation_time_by_axis_1e18_per_ohm_m_s": {"a": {"300 K": [0.17, 1.6, 12, null], "600 K": [0.16, 1.5, 11, null], "900 K": [0.15, 1.4, 11, null]}, "c": {"300 K": [0.18, 1.7, 12, null], "600 K": [0.17, 1.6, 12, null], "900 K": [0.15, 1.5, 11, null]}}, "undoped_seebeck_coefficient_microvolt_per_K": {"900 K": -665}, "undoped_seebeck_coefficient_with_scattering_by_density_of_states_microvolt_per_K": {"900 K": -812}, "undoped_seebeck_coefficient_by_axis_microvolt_per_K": {"a": {"900 K": -673}, "c": {"900 K": -651}}, "undoped_conductivity_over_relaxation_time_1e18_per_ohm_m_s": {"900 K": 0.00066}, "undoped_conductivity_over_relaxation_time_by_axis_1e18_per_ohm_m_s": {"a": {"900 K": 0.00065}, "c": {"900 K": 0.0007}}, "undoped_carriers_of_each_sign_per_cm3": {"900 K": 4000000000000000.0}, "fermi_level_above_the_conduction_band_bottom_eV": {"300 K": [-0.01, 0.1, 0.41, null], "600 K": [-0.08, 0.07, 0.39, null], "900 K": [-0.17, 0.03, 0.37, null]}, "conductivity_mass_in_electron_masses": {"300 K": [0.16, 0.17, 0.24, null], "600 K": [0.18, 0.18, 0.24, null], "900 K": [0.19, 0.2, 0.25, null]}, "seebeck_mass_in_electron_masses": {"300 K": [0.16, 0.16, 0.18, null], "600 K": [0.16, 0.16, 0.2, null], "900 K": [0.17, 0.17, 0.23, null]}, "highest_power_factor_over_relaxation_time_1e10_W_per_m_K2_s": {"300 K": 1.6, "600 K": 4.4, "900 K": 13}, "doping_at_that_power_factor_per_cm3": {"300 K": 5e+18, "600 K": 2e+20, "900 K": 2e+20}, "seebeck_coefficient_at_that_power_factor_microvolt_per_K": {"300 K": -132, "600 K": -52, "900 K": -87}, "with_a_coefficient_of_at_least_100_microvolt_per_K": {"highest_power_factor_over_relaxation_time_1e10_W_per_m_K2_s": {"600 K": 4.3, "900 K": 8.6}, "doping_at_that_power_factor_per_cm3": {"600 K": 2e+19, "900 K": 7e+19}, "seebeck_coefficient_at_that_power_factor_microvolt_per_K": {"600 K": -135, "900 K": -101}}, "gap_of_these_bands_eV": 1.48}, "ground_state": {"method": "r²SCAN", "program": "dft", "energy_above_hull_meV_per_atom": 0, "magnetic_order": "none"}, "notes_on_the_results": {"notes": ["The bands have a gap of 1.48 eV, against a gap of 1.50 eV without spin–orbit coupling.", "Within 0.3 eV of their bottom, the conduction bands have minima at Γ (one valley).", "The undoped values hang on the gap, and the coefficient above all on the assumption that electrons and holes have the same relaxation time. At 900 K they hold only for a perfect crystal, since a real one's defects can outnumber so few carriers. At 900 K the coefficient can be tens of μV/K off, since the sums count no state over 18 kT from the Fermi level. At 300 and 600 K the gap is too wide for the sums to give them.", "A null Seebeck coefficient at one doping is where the Fermi level would lie over 0.5 eV beyond the gap, which wasn't calculated.", "The highest power factor is sought among the dopings of 10¹⁷ to 10²¹ per cm³ that give the coefficient the carriers' own sign, and leave the Fermi level within 0.5 eV of the gap. At 600 and 900 K it is still rising at one of those limits. At 600 and 900 K its coefficient is under 100 μV/K in size, so the carriers' own conduction of heat would leave a poor thermoelectric."]}, "run_times": {"this_property": ["r²SCAN+SOC single point with band energies, 3 runs (8 atoms, 75 k-points): from 18 s (bands at 41 k-points) to 30 s (bands at 30 k-points) on 16 vCPUs, summing to 73 s.", "r²SCAN+SOC single point with band energies (8 atoms, 75 k-points, bands at 3 k-points): 28 s on 4 vCPUs (AMD EPYC).", "BoltzTraP2, band interpolation and Boltzmann transport (8 atoms, 16 bands, 119 irreducible k-points): 11 s on 4 vCPUs (Intel Xeon).", "BoltzTraP2, band interpolation and search for valleys (8 atoms, 16 bands, 119 irreducible k-points): 10 s on 4 vCPUs (Intel Xeon).", "Together these used 23 vCPU-minutes."]}}